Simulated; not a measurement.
{"formula": "Sr2BiGaSe5", "space_group": "Cmc2_1", "property": "lattice thermal conductivity", "of": {"temperature_K": 600}, "method": {"name": "the phonons' Boltzmann equation with three-phonon, four-phonon and isotope scattering, and wave-like tunnelling between branches, on forces from r²SCAN+rVV10", "program": "The DFT code, phono3py 4.13 and FourPhonon 1.3, with our own scripts for the force constants", "known_error": "In our test of r²SCAN near 300 K on 7 crystals with such strongly damped phonons, it was typically a factor of 1.4 from the measured value, and mostly too low."}, "notes": ["The crystal is taken as perfectly ordered, and any mixing of its elements on one kind of site, as in a solid solution, would usually lower the conductivity, and greatly if their masses differ widely.", "The conductivity is a mean over directions, for the perfect lattice as it is at 0 K, whether or not that survives to this temperature.", "The force constants were fitted to the forces in 78 randomly displaced supercells, with Born charges found by perturbation theory with r²SCAN.", "The strongest bonds set the cubic forces' share, which says little of a loosely held atom.", "The carriers' medians are weighted by the heat that each mode carries, and that of the free path needn't be the product of the other two. These medians follow whichever modes still carry the heat, so more scattering can raise them.", "The carriers' speed along a direction is only its part that way, and the figures that name no direction are of the mean.", "Branches are counted from the lowest at each wavevector.", "The phonons' mesh has 390 wavevectors, and a listed mode's share of the heat is that of all its equivalent wavevectors together. The modes nearest Γ also stand for the longer waves that the mesh misses, so their shares, and those of the lowest frequencies, depend on the mesh. The four-phonon rates are sampled at random, so the lifetime and share of a mode that is scattered mostly that way can be far off.", "Tunnelling between branches is in the conductivity, and is left out of the shares of the heat and of the medians.", "An element's sites are numbered in the order in which the structure lists them.", "Wavevectors q are in the reciprocal axes of the conventional cell.", "The vibrations are calculated without spin–orbit coupling, which can shift them with such heavy atoms."], "caution": "Some of these results are doubtful; see the notes after them.", "values": {"conductivity_W_per_m_K": 0.74, "conductivity_by_axis_W_per_m_K": {"a": 1.2, "b": 0.46, "c": 0.56}, "isotopically_pure_conductivity_W_per_m_K": 0.74, "conductivity_in_100_nm_grains_W_per_m_K": 0.66, "conductivity_by_axis_within_one_100_nm_grain_W_per_m_K": {"a": 1.1, "b": 0.4, "c": 0.49}, "frequency_below_which_heat_is_carried_in_100_nm_grains_cm-1": {"50%": 38, "90%": 121}, "percent_of_heat_by_the_lowest_three_branches_in_100_nm_grains": 49, "lattice_thermal_diffusivity_mm2_per_s": 0.49, "isochoric_heat_capacity_MJ_per_m3_K": 1.51, "heat_carriers": {"median_free_path_nm": 7.5, "median_speed_km_per_s": 1.6, "median_lifetime_ps": 4.5, "percent_of_heat_capacity_that_carries_half_the_heat": 1.1}, "heat_carriers_along_the_best_direction": {"median_speed_km_per_s": 1.2, "median_lifetime_ps": 3.2, "percent_of_heat_capacity_that_carries_half_the_heat": 1.7}, "heat_carriers_along_the_worst_direction": {"median_speed_km_per_s": 1.3, "median_lifetime_ps": 8.6, "percent_of_heat_capacity_that_carries_half_the_heat": 0.15}, "frequency_below_which_heat_is_carried_cm-1": {"50%": 33, "90%": 111}, "percent_of_heat_by_frequency_cm-1": {"0 to 20": 26, "20 to 40": 33, "40 to 60": 15, "60 to 80": 7, "80 to 100": 7, "100 to 120": 3, "120 to 140": 2, "140 to 160": 1, "160 to 180": 1, "over 180": 4}, "percent_of_heat_by_branch": {"1": 21, "2": 21, "3": 13, "4": 10, "5": 3, "6": 2, "7 to 54": 30}, "modes_that_carry_the_most_heat": [{"branch": 2, "at": "q = (1/13, 0, 1/5)", "equivalent_wavevectors": 4, "frequency_cm-1": 16, "speed_km_per_s": 2.0, "lifetime_ps": 33, "percent_of_heat": 3.5}, {"branch": 3, "at": "q = (0, 0, 1/5)", "equivalent_wavevectors": 2, "frequency_cm-1": 17, "speed_km_per_s": 3.1, "lifetime_ps": 21, "percent_of_heat": 2.6}, {"branch": 2, "at": "q = (1/13, 1/3, 1/5)", "equivalent_wavevectors": 8, "frequency_cm-1": 20, "speed_km_per_s": 1.9, "lifetime_ps": 14, "percent_of_heat": 2.4}, {"branch": 3, "at": "q = (0, 1/3, 0)", "equivalent_wavevectors": 2, "frequency_cm-1": 18, "speed_km_per_s": 2.8, "lifetime_ps": 16, "percent_of_heat": 2.1}, {"branch": 4, "at": "q = (1/13, 1/3, 0)", "equivalent_wavevectors": 4, "frequency_cm-1": 32, "speed_km_per_s": 3.4, "lifetime_ps": 6.7, "percent_of_heat": 2.0}, {"branch": 1, "at": "q = (1/13, 0, 0)", "equivalent_wavevectors": 2, "frequency_cm-1": 13, "speed_km_per_s": 2.1, "lifetime_ps": 28, "percent_of_heat": 2.0}, {"branch": 2, "at": "q = (0, 1/3, 0)", "equivalent_wavevectors": 2, "frequency_cm-1": 13, "speed_km_per_s": 2.0, "lifetime_ps": 30, "percent_of_heat": 2.0}, {"branch": 3, "at": "q = (0, 1/3, 1/5)", "equivalent_wavevectors": 4, "frequency_cm-1": 26, "speed_km_per_s": 2.9, "lifetime_ps": 8.8, "percent_of_heat": 1.9}], "heat_capacity_weighted_anharmonic_linewidth_percent_of_frequency": 4.8, "cubic_forces_at_classical_thermal_displacements_percent_of_harmonic": 29, "four_phonon_percent_of_heat_carrying_phonons_scattering": 15, "tunnelling_percent_of_conductivity": 28}, "structure": {"cell": {"a": 4.112, "b": 18.497, "c": 12.893}, "sites": [["Sr", "4a", 0, 0.1138, 0], ["Sr", "4a", 0, 0.1237, 0.3557], ["Bi", "4a", 0, 0.2059, 0.6526], ["Ga", "4a", 0, 0.4455, 0.2597], ["Se", "4a", 0, 0.0331, 0.6555], ["Se", "4a", 0, 0.2874, 0.9982], ["Se", "4a", 0, 0.3199, 0.319], ["Se", "4a", 0, 0.3537, 0.6763], ["Se", "4a", 0, 0.4941, 0.9209]], "relaxed_in": "r²SCAN+rVV10", "starting_structure": "a calculated one from the Alexandria database"}, "ground_state": {"method": "r²SCAN+rVV10", "program": "dft", "energy_above_hull_meV_per_atom": 1, "magnetic_order": "none"}, "notes_on_the_results": {"notes": ["The conductivity would be 15% higher without four-phonon scattering, and 1% lower in the relaxation-time approximation.", "Our own correction for the longest sound waves, which phono3py's mesh samples poorly, gives 9% of the conductivity.", "The grains' walls are taken to scatter every phonon. The conductivity in grains includes 0.21 W/(m K) of tunnelling, which was calculated again with the walls' scattering added to the modes' widths. The values by axis within one grain include tunnelling.", "Tunnelling isn't calculated again for the mean values without four-phonon scattering and with one isotope of each element, but is held at 0.21 W/(m K).", "By the fitted force constants, the lowest optical mode at Γ is 24 cm⁻¹, with 56% of its kinetic energy on Se (30% on Se1 and 10% on Se4) and 26% on Bi; and the lowest mode of the waves that double the cell, at q = (0, 0, 1/2), is 22 cm⁻¹, moving the atoms mostly along b, with 48% of its kinetic energy on Se (14% on Se1 and 11% on Se4), 27% on Bi and 17% on Sr. Under 40 cm⁻¹ the fit can be off by tens of cm⁻¹, and can hide a weak instability. A mode can be low because its atoms are heavy, so these shares needn't show which atom is held most loosely.", "At 600 K its phonons are strongly damped. Heat then also shifts their frequencies, which is left out, and can change the value by a third or more.", "A separate calculation of its harmonic spectrum, by frozen waves, found no imaginary mode at its own wavevectors.", "The remaining notes are on the crystal's structure and ground state.", "Spin–orbit coupling narrows the gap in r²SCAN+rVV10 little, if at all. In our tests on such compounds of Pb, Bi or Po, that gap was typically 20 to 30% narrower than HSE06's, which may itself be too wide."]}, "run_times": {"this_property": ["Drawing of randomly displaced supercells: 1 s on 4 vCPUs (AMD EPYC).", "r²SCAN+rVV10 single point, 82 runs: from 14 s (72 atoms, 4 k-points) to 2.0 min (90 atoms, 2×2×2 k-mesh) on 16 vCPUs, summing to 52 min.", "r²SCAN DFPT permittivity and Born charges with their ground state (18 atoms, 40 k-points, 360-point k-mesh for the density and further k-points of its own for the field's response): 4.9 min on 16 vCPUs (Intel Xeon).", "phono3py and FourPhonon, phonon Boltzmann transport with three-phonon scattering and randomly sampled four-phonon processes, after a fit of force constants to given forces (18 atoms, 390 three-phonon q-points): 6.5 min on 16 vCPUs (AMD EPYC).", "Together these used 17 vCPU-hours."]}}